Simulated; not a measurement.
{"formula": "CrTiVTe4", "space_group": "Cm", "property": "Bader charges", "method": {"name": "r²SCAN, with Bader's analysis of the density", "program": "our DFT code", "known_error": "In our tests on over 100 crystals, our DFT code's and VASP's mean charges of an element differed by 0.01 e in the median, and by about 0.3 e at most, in perchlorates, where our DFT code's match a calculation with all the electrons."}, "notes": ["Sites are numbered by element in the order of the structure's list, and are given only where an element's atoms differ by 0.05 e or more.", "A Bader charge is not an oxidation state: in a salt it's usually smaller, and in an alloy it also counts how the atoms share the space.", "Our own script averages the atoms' charges, and gives any maximum of the density on a bond between two like atoms of a non-metal or metalloid to those atoms.", "Electrons between the atoms, as in an electride, count as an atom's unless the density has a maximum there.", "The values leave out spin–orbit coupling.", "The remaining notes are on the crystal's structure and ground state.", "r²SCAN can give a metal moments that are too large, or that the real one lacks, and can choose the wrong order."], "values": {"mean_charges_e": {"Cr": 0.99, "Ti": 1.42, "V": 1.09, "Te": -0.88}, "charges_of_unlike_sites_e": {"Te1": -0.95, "Te2": -0.9, "Te3": -0.8, "Te4": -0.85}, "mean_basin_volumes_Å3": {"Cr": 12.8, "Ti": 11.8, "V": 12.7, "Te": 35.0}}, "structure": {"cell": {"a": 14.322, "b": 4.009, "c": 7.003, "beta": 118.08}, "sites": [["Cr", "2a", 0, 0, 0], ["Ti", "2a", 0.4854, 0, 0.4496], ["V", "2a", 0.7372, 0, 0.7216], ["Te", "2a", 0.1091, 0, 0.7552], ["Te", "2a", 0.3698, 0, 0.6913], ["Te", "2a", 0.6218, 0, 0.268], ["Te", "2a", 0.8608, 0, 0.1694]], "relaxed_in": "r²SCAN", "starting_structure": "a calculated one, made by putting other elements into a structure from the Materials Project or the Crystallography Open Database and relaxing it with the learned potential PET-OMat"}, "ground_state": {"method": "r²SCAN", "program": "our DFT code", "energy_above_hull_meV_per_atom": 22, "magnetic_order": "ferromagnetic"}, "run_times": {"this_property": ["Our DFT code, r²SCAN single point with Bader charges (7 atoms, 640 k-points, spin-polarised): 52 s on 16 vCPUs (AMD EPYC)."]}}